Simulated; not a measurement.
{"formula": "KCu(CO3)2", "space_group": "R-3", "property": "magnetic ground state among collinear orders", "method": {"name": "r²SCAN", "program": "dft", "known_error": "On insulators without a U in our tests, it told rightly whether a magnet has a net moment or is an antiferromagnet in 124 of 135, missed measured ordered moments by 0.4 μB on average, and gave an order to 9 of 22 that really have none. Its competing phases and elements may have used any of our builds. Put on one zero, their energies agreed within 0.13 meV per atom in nine of ten, but about one magnetic run in fifty ended in another state."}, "notes": ["The moments are spins alone, and a site's is that within a sphere whose radius is about 0.4 of its atom's shortest bond."], "caution": "Some of these results are doubtful; see the notes after them.", "structure": {"cell": {"a": 4.733, "c": 18.477}, "sites": [["K", "3a", 0, 0, 0], ["Cu", "3b", 0, 0, 0.5], ["C", "6c", 0, 0, 0.2262], ["O", "18f", 0.0373, 0.2877, 0.2286]], "relaxed_in": "r²SCAN", "starting_structure": "a calculated one from the Alexandria database"}, "values": {"magnetic_order": "ferromagnetic", "kind_of_order_is_decided_in_this_method": false, "net_moment_μB_per_formula_unit": 2.0, "magnetisation_T": 0.2, "site_moments_μB": {"Cu": 1.01, "O": 0.12}, "list_of_orders": [{"order": "parallel spins", "energy_meV_per_magnetic_atom": 0}, {"order": "spins opposed in none of the Cu–Cu pairs at 4.73 Å and all at 6.74 Å", "energy_meV_per_magnetic_atom": 0.0}, {"order": "spins opposed in 1/3 of the Cu–Cu pairs at 4.73 Å and 5/6 at 6.74 Å", "energy_meV_per_magnetic_atom": 18.6}, {"order": "spins opposed in 2/3 of the Cu–Cu pairs at 4.73 Å and 1/3 at 6.74 Å", "energy_meV_per_magnetic_atom": 38}]}, "ground_state": {"method": "r²SCAN", "program": "dft", "energy_above_hull_meV_per_atom": 13}, "notes_on_the_results": {"notes": ["By their coarse meshes of k-points, the list's energies can be several meV off.", "The magnetic order is undecided, since the lowest states are too close to rank with confidence. One of them has opposed spins and no net moment, and the values are for another.", "This is the lowest state found from six collinear starts. The list's distances and energies, per Cu, are from rougher runs with fewer k-points, on the structure relaxed from parallel spins. With the full k-points, and relaxed only where that promised a gain, the best other state lies within 0.1 meV per Cu of it. The list leaves out further states, from +38 up.", "Without a U, the gap in r²SCAN of a compound with moments on an open d shell can be several times too narrow."]}}